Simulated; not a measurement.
{"formula": "C13H8CuN4O6", "space_group": "P-1", "property": "relaxed structure and formation energy", "method": {"name": "r²SCAN+rVV10", "program": "dft", "known_error": "On molecular and organic crystals with hydrogen in our tests, none with a Hubbard U, it put 14 formation energies 0.1 eV per atom below their measured enthalpies, and made volumes 5% too small, on average. Its competing phases and elements may have used any of our builds. Put on one zero, their energies agreed within 0.13 meV per atom in nine of ten, but about one magnetic run in fifty ended in another state."}, "notes": ["The hull is built from a list of measured and predicted phases of these elements, in the same method. Most of those were relaxed by a learned potential and then loosely by DFT, which in a few left the potential's cell as it was.", "In our tests the cohesive energies of 22 transition metals missed by 0.4 eV per atom on average, and a compound carries its elements' errors in proportion.", "The formation energy leaves out zero-point energy, which matters with so much hydrogen.", "The cohesive energy is relative to free atoms, and not to free molecules.", "An organic compound can lie far above the hull and still keep, since its bonds change only over high barriers.", "The groups are judged by their atoms' distances, and leave out bonds to metals.", "A label such as C1 counts that element's sites, in the structure's order.", "The formation energy is relative to fcc Cu, graphite, O₂ molecules, N₂ molecules and H₂ molecules.", "Our list of phases has no other structure of this formula, so none was compared.", "r²SCAN binds monovalent Cu in oxides too weakly against divalent Cu and the metal, by about 0.1 eV for each Cu atom in our test against measurement. So it makes Cu₂O unstable against CuO and Cu, though the real one is stable.", "Without a U, the gap in r²SCAN+rVV10 of a compound with moments on an open d shell can be several times too narrow.", "r²SCAN+rVV10 can choose the wrong magnetic order, or give one to a crystal that really has none."], "caution": "Some of these results are doubtful; see the notes after them.", "values": {"formation_energy_eV_per_atom": -0.278, "energy_above_hull_meV_per_atom": 290, "cohesive_energy_eV_per_atom": 5.26, "band_gap_eV": 1.33, "gap_is_direct": false, "least_direct_gap_eV": 1.35, "density_g_per_cm3": 2.03, "volume_Å3_per_atom": 9.69, "magnetic_order": "ferromagnetic", "kind_of_order_is_decided_in_this_method": false, "net_moment_μB_per_formula_unit": 1.0, "covalent_groups_of_non_metals_per_formula_unit": {"C5O5": 1, "C8H6N4": 1, "H2O": 1}, "dimensions_of_bonding": 0, "is_polar": false, "nearest_neighbours_Å": {"O–H": 0.98, "C–H": 1.08, "C–O": 1.22, "C–N": 1.33, "Cu–N": 1.96}, "neighbours": {"Cu": "2 N at 1.96 and 1.97 Å and 3 O (1 at 1.97, 1 at 1.99 and 1 at 2.19 Å) [CuN₂O₃ square pyramid]", "C1, C2, C4, C5 and C11": "1 O at 1.22 to 1.27 Å and 2 C at 1.43 to 1.51 Å", "C3, C6, C8, C10, C12 and C13": "1 H at 1.08 to 1.09 Å, 1 N at 1.33 to 1.34 Å and 1 C at 1.39 to 1.40 Å (N–C–C 120 to 122°)", "C7 and C9": "1 N at 1.35 Å and 2 C at 1.39 to 1.46 Å", "O1": "2 H at 0.98 Å (108° apart) and 1 Cu at 2.19 Å", "O2, O4 and O6": "1 C at 1.22 to 1.24 Å", "O3 and O5": "1 C at 1.27 Å and 1 Cu at 1.97 to 1.99 Å (C–O–Cu 106 to 107°)", "N1 and N2": "2 C at 1.33 to 1.35 Å (119° apart) and 1 Cu at 1.96 to 1.97 Å", "N3 and N4": "2 C at 1.33 to 1.34 Å (117 to 118° apart)", "H1": "1 O at 0.98 Å, facing 1 N at 1.95 Å (O–H···N 164°)", "H2": "1 O at 0.98 Å, facing 1 O at 1.73 Å (O–H···O 155°)", "H3, H4, H5, H6, H7 and H8": "1 C at 1.08 to 1.09 Å"}, "lowest_mixture_of_other_formulas": [{"formula": "C3H3O3N3", "space_group": "C2/c", "share_of_atoms": 0.375, "formation_energy_eV_per_atom": -0.711, "structure_is_from": "the Materials Project"}, {"formula": "NH4HCO3", "space_group": "Pccn", "share_of_atoms": 0.312, "formation_energy_eV_per_atom": -0.965, "structure_is_from": "the Materials Project"}, {"formula": "C", "share_of_atoms": 0.281}, {"formula": "Cu", "share_of_atoms": 0.031}], "energy_above_that_mixture_meV_per_atom": 290}, "structure": {"cell": {"a": 6.55, "b": 9.272, "c": 11.727, "alpha": 106.52, "beta": 98.76, "gamma": 109.25}, "sites": [["Cu", "2i", 0.2079, 0.1637, 0.3693], ["C", "2i", 0.2283, 0.3955, 0.7284], ["C", "2i", 0.2292, 0.3217, 0.5998], ["C", "2i", 0.2438, 0.274, 0.1572], ["C", "2i", 0.238, 0.5643, 0.7407], ["C", "2i", 0.2444, 0.4362, 0.5386], ["C", "2i", 0.2613, 0.2511, 0.0372], ["C", "2i", 0.2632, 0.0241, 0.1378], ["C", "2i", 0.2695, 0.8668, 0.3851], ["C", "2i", 0.2683, 0.9095, 0.2008], ["C", "2i", 0.2696, 1.0002, 0.0158], ["C", "2i", 0.262, 0.5901, 0.6229], ["C", "2i", 0.2799, 0.7582, 0.1485], ["C", "2i", 0.287, 0.718, 0.3314], ["O", "2i", 0.1596, 0.9559, 0.7001], ["O", "2i", 0.2194, 0.3368, 0.8095], ["O", "2i", 0.2171, 0.1801, 0.5414], ["O", "2i", 0.2311, 0.6646, 0.8326], ["O", "2i", 0.2424, 0.3957, 0.425], ["O", "2i", 0.2941, 0.7194, 0.6032], ["N", "2i", 0.2461, 0.1612, 0.206], ["N", "2i", 0.2596, 0.9602, 0.319], ["N", "2i", 0.2698, 0.1132, 0.9665], ["N", "2i", 0.2889, 0.663, 0.2138], ["H", "2i", 0.2152, 0.0271, 0.7871], ["H", "2i", 0.2239, 0.8727, 0.6883], ["H", "2i", 0.2271, 0.3822, 0.2133], ["H", "2i", 0.2647, 0.343, -0.0033], ["H", "2i", 0.2595, 0.9097, 0.4795], ["H", "2i", 0.2706, 0.8873, 0.9558], ["H", "2i", 0.2802, 0.7124, 0.0522], ["H", "2i", 0.2955, 0.642, 0.3857]], "relaxed_in": "r²SCAN+rVV10", "before_relaxation": {"source": "a measured one from the Crystallography Open Database", "space_group": "P-1", "cell": {"a": 6.711, "b": 9.298, "c": 11.825, "alpha": 106.32, "beta": 98, "gamma": 107.84}, "sites": [["Cu", "2i", 0.2184, 0.1698, 0.3715], ["C", "2i", 0.232, 0.3932, 0.7264], ["C", "2i", 0.236, 0.3226, 0.5991], ["C", "2i", 0.2417, 0.2735, 0.1551], ["C", "2i", 0.2472, 0.5632, 0.7412], ["C", "2i", 0.2507, 0.4377, 0.5393], ["C", "2i", 0.2556, 0.2484, 0.035], ["C", "2i", 0.2617, 0.0247, 0.1368], ["C", "2i", 0.2658, 0.8647, 0.3829], ["C", "2i", 0.2676, 0.909, 0.2002], ["C", "2i", 0.2678, 0.9994, 0.0156], ["C", "2i", 0.2734, 0.5913, 0.6247], ["C", "2i", 0.2799, 0.7588, 0.1485], ["C", "2i", 0.2806, 0.7152, 0.329], ["O", "2i", 0.1384, 0.9445, 0.6936], ["O", "2i", 0.2171, 0.3304, 0.8045], ["O", "2i", 0.2265, 0.1822, 0.5413], ["O", "2i", 0.2432, 0.6627, 0.8337], ["O", "2i", 0.2485, 0.3989, 0.426], ["O", "2i", 0.3108, 0.7214, 0.6068], ["N", "2i", 0.2463, 0.1618, 0.2051], ["N", "2i", 0.2588, 0.9601, 0.3177], ["N", "2i", 0.2661, 0.1113, 0.9649], ["N", "2i", 0.2865, 0.6613, 0.2129], ["H", "2i", 0.1985, 0.0194, 0.7681], ["H", "2i", 0.2003, 0.8822, 0.6798], ["H", "2i", 0.2288, 0.3704, 0.2016], ["H", "2i", 0.2578, 0.3308, 0.002], ["H", "2i", 0.2606, 0.8983, 0.4657], ["H", "2i", 0.2734, 0.9004, 0.9678], ["H", "2i", 0.2836, 0.7243, 0.0654], ["H", "2i", 0.2868, 0.6494, 0.3769]]}}, "measured": ["Measured at 153 K: a = 6.711 Å, b = 9.298 Å, c = 11.825 Å, α = 106.32°, β = 98.00° and γ = 107.84° (New J. Chem., 2003; COD 7050560). The relaxed volume is 5.0% smaller. In the measured cell, the relaxed fractional coordinates put every atom but H within 0.15 Å of its measured place, and every H within 0.23 Å. A measured place of H is often rough, above all where it was found with X-rays, which hardly see H and put it too near the atom that it is bonded to."], "notes_on_the_results": {"notes": ["DFT reaches this structure both by itself and after a learned potential has taken the relaxation's first steps. No distortion of lower symmetry was looked for, except any that an order of spins or orbitals brings, so the crystal may be unstable against one.", "Another state ties with parallel spins, which are shown by convention.", "The lowest orders that were compared lie within 1 meV per magnetic atom of each other, so in this method the crystal would order only below about 10 K, if at all, unless other pairs of spins couple more strongly.", "Its volume ends 5% smaller than in the measured structure from which it began. The calculation leaves out thermal and zero-point expansion.", "The strongest bonds, judged by their lengths, form separate CuC₁₃O₆N₄H₈ groups, and the shortest contact between those is O–H at 1.73 Å. Between atoms other than H it is O–O at 2.65 Å.", "The magnetic order is undecided, since the lowest states are too close to rank with confidence.", "The band gap runs from the top of the valence bands at the zone-boundary point k = (0, 0.5, 0) in the majority spin to the bottom of the conduction bands at Γ in the other. The least direct gap within one spin lies at a point near k = (0.14, 0.02, 0.14). Here k is in the reciprocal axes of the conventional cell."]}, "run_times": {"relaxation_and_ground_state": ["The learned potential PET-MAD, first guess at the structure, which DFT may not use (64 atoms): 31 s on 4 vCPUs (Intel Xeon).", "r²SCAN+rVV10 single point, 25 runs: from 6 s (64 atoms, 18 k-points, light settings) to 43 s (64 atoms, 24 k-points, spin-polarised) on 16 vCPUs, summing to 10 min.", "r²SCAN+rVV10 relaxation, 6 runs (spin-polarised): from 29 s (64 atoms, 12 k-points, 10 steps) to 3.0 min (128 atoms, 36 k-points, 2 steps) on 16 vCPUs, summing to 12 min.", "r²SCAN+rVV10 single point with band energies, 2 runs (64 atoms, 72 k-points, spin-polarised): 2.5 min (bands at 85 k-points) and 2.9 min (bands at 88 k-points) on 16 vCPUs (Intel Xeon).", "Together these used 7.2 vCPU-hours."]}}